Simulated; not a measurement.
{"formula": "CdSiAsP", "space_group": "Cc", "property": "point defect", "of": {"defect": "Li on Cd's site"}, "method": {"name": "r²SCAN supercell at one k-point, searched from several starting structures in PBEsol, corrected for its size, and set against HSE06's band edges", "program": "VASP 6.6.1, with our DFT code for the band edges and the permittivity, and pydefect 0.10.1 for the correction", "known_error": "Twenty-four acceptors' levels were 0.26 eV from measured ones on average, and mostly too deep; formation energies were 0.5 eV off for Schottky and Frenkel pairs, nearly all in halides, and a like calculation of neutral oxygen vacancies was 0.8 eV off."}, "notes": ["Charges from +3 to −1 were calculated, in a supercell of 48 atoms whose images lie 10.6 Å apart. There, at one mean-value k-point, away from Γ, VASP relaxed 16 defect structures with PBEsol, and then, with r²SCAN, the best at each charge that the defect held. A relaxation stops, often at its first step in the second functional, once it is predicted to gain under 4 meV more in the first or 8 meV in the second, and that gain is counted. One that runs out of steps may have up to 50 meV left. The size correction (after Kumagai and Oba) uses a static permittivity of 12.5 to 13.2 by axis.", "Only the nearest neighbours are listed, so longer bonds may be left out.", "The remaining notes are on the crystal's structure and ground state.", "The gap in r²SCAN is typically 20 to 30% too narrow, by our tests."], "caution": "Some of these results are doubtful; see the notes after them.", "structure": {"cell": {"a": 8.217, "b": 8.213, "c": 6.694, "beta": 127.05}, "sites": [["Cd", "4a", 0, 0.1332, 0], ["Si", "4a", 0.0128, 0.38, 0.5], ["As", "4a", 0.1545, 0.1443, 0.7493], ["P", "4a", 0.1121, 0.3991, 0.251]], "relaxed_in": "r²SCAN", "starting_structure": "a calculated one from the Open Quantum Materials Database"}, "values": {"host_band_gap_eV": 1.82, "stable_charges": [0, -1], "transition_levels": [{"charges": "0/-1", "above_valence_band_eV": 0.02, "below_conduction_band_eV": 1.79, "kind": "shallow acceptor"}], "formation_energy_with_fermi_level_at_valence_band_top_eV": {"0": 1.0, "-1": 1.03}, "formation_energy_with_fermi_level_in_mid_gap_eV": 0.12, "growth_for_these_energies": {"favours_the_defect": "most", "chemical_potentials_from_elements_at_0_K_eV": {"Li": -1.23, "Cd": -0.48}, "in_equilibrium_with": ["solid CdSiAs₂ from the Materials Project", "solid CdSiP₂ from the Materials Project", "solid SiAs₂ from the Materials Project", "solid Li₂SiP₂ from OQMD"]}}, "ground_state": {"method": "r²SCAN", "program": "our DFT code", "energy_above_hull_meV_per_atom": 3, "magnetic_order": "none"}, "notes_on_the_results": {"notes": ["Aligned by the mean electrostatic potential, HSE06's valence-band top lies 0.24 eV below r²SCAN's, and its conduction-band bottom 0.11 eV above r²SCAN's, whose gap is 1.46 eV with the supercell's settings. Unless it is said below, a deep level stays put while those edges move, so its depth changes by that edge's shift.", "The level (0/−1) is shallow: no deeper state of its hole was found by a search that began in PBEsol, and a hydrogen-like model with a calculated band mass of 0.3 free-electron masses binds it by roughly 0.024 eV.", "At a charge of −1, it has 2 P at 2.47 Å and 2 As at 2.54 Å, where Cd had 2 P at 2.57 Å and 2 As at 2.65 Å.", "These energies put the crystal 3 meV per atom above its competing phases of other formulas, which is within the functional's error, so it is taken as level with them, which narrows the chemical potentials' range or fixes them.", "These numbers aren't settled, and are only for information. With the Fermi level at the valence-band top, the formation energy came out at 2.87 eV at a charge of +3.", "With the Fermi level at the valence-band top, the formation energy is 2.58 eV at a charge of +2 and 2.12 eV at +1. By these runs those charges are never stable, and in a larger cell the defect may not keep them.", "With the Fermi level less than 0.79 eV below the conduction-band bottom its energy is below zero, so it would form until it had pushed the Fermi level back."]}, "run_times": {"this_property": ["Our DFT code, r²SCAN single point (8 atoms, 60 k-points): 10 s on 4 vCPUs (AMD EPYC).", "Our DFT code, HSE06 single point with band energies (8 atoms, 80 k-points, bands at 4 k-points): 86 s on 16 vCPUs (AMD EPYC).", "Our DFT code, r²SCAN single point with band energies (8 atoms, 5×5×5 k-mesh, bands at 4 k-points): 13 s on 4 vCPUs (AMD EPYC).", "Our DFT code, r²SCAN DFPT Γ-point phonons, permittivity and Born charges with their ground state (8 atoms, 128 k-points, further k-points of its own for the field's response): 90 s on 16 vCPUs (AMD EPYC).", "pydefect, finite-size charge corrections, 18 runs: 2 to 3 s each on 4 vCPUs (AMD EPYC), summing to 38 s.", "Its runs, timed or not, include those on the perfect crystal, and any on an element, but not those behind its hull of competing phases."]}}